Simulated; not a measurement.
{"formula": "Am2AtBr3", "space_group": "P6_3mc", "property": "band gap", "method": {"name": "HSE06, without phonons or spin–orbit coupling", "program": "our DFT code", "known_error": "We have no test on such magnets, and in our tests on four magnetic dioxides of actinides HSE06 missed the measured gap by 0.3 eV on average."}, "notes": ["With americium this gap may depend on the code: in our one test, of its diiodide, VASP's was 0.4 eV narrower than our DFT code's.", "Spin–orbit coupling, which is left out, splits the 5f bands of americium, and may change this gap markedly.", "HSE06 with spin–orbit coupling isn't set up here for magnets.", "The remaining notes are on the crystal's structure and ground state.", "Nearly all the compounds of Am and At from which the hull is built are copies of like elements' compounds, so a missing competing phase is likelier than usual.", "Spin–orbit coupling, left out unless a result names it, is strong in At. In our r²SCAN tests it raised four astatides' formation energies by 0.2 eV per At atom, lowered KAtF₄'s by as much, and narrowed the astatides' gaps by up to 0.9 eV.", "A partly filled 5f shell has several states in r²SCAN, and a calculation can end in one that is up to 0.1 eV per atom above the lowest, with another gap and another ranking of the magnetic orders. In our tests against measurement, r²SCAN bound trivalent americium too weakly, by about 0.8 eV for each Am atom, and tetravalent by 0.4. So it can make americium divalent where it really isn't.", "The ground state's moments on americium are the spins alone, without the orbital moments that spin–orbit coupling brings. In trivalent americium, the usual kind, the orbital moment cancels the spin, so americium may really have no moment.", "r²SCAN puts the filled 5f levels of americium too high and the empty ones too low, so the real gap may be much wider than r²SCAN's, as it was by 1.5 to 2 eV in our tests of three dioxides.", "The ground state's two gaps alone don't show whether spin–orbit coupling has inverted the bands.", "r²SCAN+rVV10 can choose the wrong magnetic order, or give one to a crystal that really has none."], "caution": "The crystal's structure or ground state is in some doubt; see the notes after the results.", "structure": {"cell": {"a": 4.477, "c": 25.694}, "sites": [["Am", "2b", "1/3", "2/3", 0], ["Am", "2b", "1/3", "2/3", 0.266], ["At", "2b", "1/3", "2/3", 0.5802], ["Br", "2a", 0, 0, 0.2049], ["Br", "2a", 0, 0, 0.4404], ["Br", "2b", "1/3", "2/3", 0.8277]], "relaxed_in": "r²SCAN+rVV10", "starting_structure": "a guess, made by putting other elements into another crystal's structure, with its cell estimated from like compounds, by learned potentials and a fit to DFT's volumes"}, "values": {"band_gap_eV": 1.88, "gap_type": "direct", "valence_top_at": "Γ", "conduction_bottom_at": "Γ", "least_direct_gap_eV": 1.88, "band_gap_with_spin_orbit_eV": null}, "ground_state": {"method": "r²SCAN+rVV10", "program": "our DFT code", "energy_above_hull_meV_per_atom": 74, "band_gap_eV": 0.73, "band_gap_with_spin_orbit_eV": 0.29, "magnetic_order": "ferromagnetic", "kind_of_order_is_decided_in_this_method": false}, "notes_on_the_results": {"notes": ["Both edges belong to the majority spin.", "The conduction bands are as low at M, to within 0.01 eV.", "The remaining notes are on the crystal's structure and ground state.", "The magnetic order is undecided, since the lowest states are too close to rank with confidence."]}, "run_times": {"this_property": ["Our DFT code, HSE06 single point with band energies (12 atoms, 25 k-points, bands at 5 k-points, spin-polarised): 4.3 min on 16 vCPUs (Intel Xeon).", "Our DFT code, PBEsol+U single point (12 atoms, 16 k-points, spin-polarised): 38 s on 4 vCPUs (Intel Xeon).", "Our DFT code, HSE06 single point (12 atoms, 25 k-points, spin-polarised): 2.2 min on 16 vCPUs (Intel Xeon).", "Together these used 1.8 vCPU-hours."]}}